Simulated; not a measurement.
{"formula": "La4ON3", "space_group": "Pm-3m", "property": "electric field gradients and quadrupole couplings", "method": {"name": "r²SCAN", "program": "dft", "known_error": "In our tests on 74 crystals, 83 quadrupole couplings of various elements lay typically 10% from the measured ones, and within 25% four times in five, though small ones can be far off."}, "notes": ["The gradients are for atoms at rest. Vzz is the tensor's principal value of largest size. A coupling is the size of eQVzz/h, for the isotope's tabulated quadrupole moment Q (Stone, IAEA, INDC(NDS)-0833, 2021). A site's number counts its element's sites in the structure's order."], "values": {"sites": {"La1": {"Vzz_1e21_V_per_m2": 0.0}, "La2": {"Vzz_1e21_V_per_m2": 15.5, "asymmetry": 0.0, "isotope": "139La", "quadrupole_coupling_size_MHz": 77.1, "highest_NQR_line_MHz": 16.5}, "O": {"Vzz_1e21_V_per_m2": 0.0}, "N": {"Vzz_1e21_V_per_m2": -0.48, "asymmetry": 0.0, "Vzz_axis": "along ⟨100⟩ (towards a neighbouring La)", "isotope": "14N", "quadrupole_coupling_size_MHz": 0.237, "highest_NQR_line_MHz": 0.178}}}, "structure": {"cell": {"a": 5.26}, "sites": [["La", "1a", 0, 0, 0], ["La", "3c", 0, 0.5, 0.5], ["O", "1b", 0.5, 0.5, 0.5], ["N", "3d", 0.5, 0, 0]], "relaxed_in": "r²SCAN", "starting_structure": "a calculated one from the Open Quantum Materials Database"}, "ground_state": {"method": "r²SCAN", "program": "dft", "energy_above_hull_meV_per_atom": 13, "magnetic_order": "none"}, "notes_on_the_results": {"notes": ["Among the atoms of N, Vzz lies along 3 different directions.", "By Löwdin's projections, N's p orbital along the axis of Vzz holds 1.39 electrons, and the two across it 1.38 each on average. These counts move charge from anions to cations, so they compare only between sites with like neighbours, and to about 0.03 electron. In our tests an imbalance of under 0.2 electron followed the gradient poorly.", "At La2, a coarser mesh of k-points may change the gradient by up to a quarter, or by 0.04 × 10²¹ V/m² where it is small.", "The remaining notes are on the crystal's structure and ground state.", "The crystal lies 13 meV per atom above another structure of this formula, one from Alexandria in space group Cmmm."]}, "run_times": {"this_property": ["r²SCAN single point with electric field gradients, 2 runs (8 atoms): 11 s (1,372 k-points) and 17 s (2,916 k-points) on 4 vCPUs (AMD EPYC).", "r²SCAN single point (8 atoms, 686 k-points): 9 s on 4 vCPUs (AMD EPYC).", "Together these used 2.5 vCPU-minutes."]}}